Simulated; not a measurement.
{"formula": "C12H8MnN2Se3Sn", "space_group": "P-1", "property": "relaxed structure and formation energy", "method": {"name": "r²SCAN+rVV10", "program": "dft", "known_error": "On molecular and organic crystals with hydrogen in our tests, none with a Hubbard U, it put 14 formation energies 0.1 eV per atom below their measured enthalpies, and made volumes 5% too small, on average. Its competing phases and elements may have used any of our builds. Put on one zero, their energies agreed within 0.13 meV per atom in nine of ten, but about one magnetic run in fifty ended in another state."}, "notes": ["The values with spin–orbit coupling rest on a further run, with no atom moved and the spins started along c. All the others leave it out.", "The hull is built from a list of measured and predicted phases of these elements, in the same method. Most of those were relaxed by a learned potential and then loosely by DFT, which in a few left the potential's cell as it was.", "In our tests the cohesive energies of 22 transition metals missed by 0.4 eV per atom on average, and a compound carries its elements' errors in proportion.", "The formation energy leaves out zero-point energy, which matters with so much hydrogen.", "An organic compound can lie far above the hull and still keep, since its bonds change only over high barriers.", "The groups are judged by their atoms' distances, and leave out bonds to metals.", "A label such as N1 counts that element's sites, in the structure's order.", "Our list of phases has no other structure of this formula, so none was compared.", "Without a U, the gap in r²SCAN+rVV10 of a compound with moments on an open d shell can be several times too narrow.", "r²SCAN+rVV10 can choose the wrong magnetic order, or give one to a crystal that really has none."], "structure": {"cell": {"a": 9.719, "b": 10.041, "c": 10.085, "alpha": 117.22, "beta": 112, "gamma": 96.56}, "sites": [["N", "2i", 0.0287, 0.1584, 0.4112], ["N", "2i", 0.1837, 0.3298, 0.7548], ["H", "2i", 0.0892, 0.1276, 0.9953], ["H", "2i", 0.1106, 0.7818, 0.1479], ["H", "2i", 0.1325, 0.8823, 0.8168], ["H", "2i", 0.2277, 0.5197, 0.9843], ["H", "2i", 0.3209, 0.8325, 0.4197], ["H", "2i", 0.4349, 0.4569, 0.1587], ["H", "2i", 0.4633, 0.9894, 0.7345], ["H", "2i", 0.5038, 0.2197, 1.0116], ["Mn", "2i", 0.0156, 0.3878, 0.5866], ["Sn", "2i", 0.3174, 0.5206, 0.458], ["C", "2i", 0.0216, 0.0621, 0.8576], ["C", "2i", 0.0472, 0.9255, 0.7581], ["C", "2i", 0.0888, 0.8879, 0.2218], ["C", "2i", 0.1369, 0.1092, 0.4905], ["C", "2i", 0.1729, 0.9746, 0.4005], ["C", "2i", 0.2198, 0.2008, 0.6728], ["C", "2i", 0.2601, 0.4171, 0.9235], ["C", "2i", 0.2934, 0.9342, 0.4923], ["C", "2i", 0.3363, 0.1558, 0.76], ["C", "2i", 0.372, 0.0212, 0.6655], ["C", "2i", 0.3757, 0.3806, 0.0208], ["C", "2i", 0.4136, 0.2496, 0.939], ["Se", "2i", 0.0949, 0.4828, 0.2047], ["Se", "2i", 0.2272, 0.6357, 0.6779], ["Se", "2i", 0.4107, 0.2844, 0.4298]], "relaxed_in": "r²SCAN+rVV10", "before_relaxation": {"source": "a measured one from the Crystallography Open Database", "space_group": "P-1", "cell": {"a": 9.721, "b": 10.257, "c": 10.346, "alpha": 118.24, "beta": 112.53, "gamma": 95.75}, "sites": [["N", "2i", 0.0339, 0.161, 0.4139], ["N", "2i", 0.1864, 0.3295, 0.7544], ["H", "2i", 0.0719, 0.1156, 0.9686], ["H", "2i", 0.1101, 0.8029, 0.1614], ["H", "2i", 0.1171, 0.8909, 0.8088], ["H", "2i", 0.2347, 0.4993, 0.9784], ["H", "2i", 0.3222, 0.8524, 0.435], ["H", "2i", 0.4246, 0.4372, 0.1341], ["H", "2i", 0.4517, 0.9941, 0.7193], ["H", "2i", 0.4909, 0.2224, 0.9962], ["Mn", "2i", 0.0182, 0.3888, 0.5894], ["Sn", "2i", 0.3181, 0.5215, 0.459], ["C", "2i", 0.0156, 0.0592, 0.8516], ["C", "2i", 0.0428, 0.9233, 0.7541], ["C", "2i", 0.0923, 0.8931, 0.2255], ["C", "2i", 0.1415, 0.112, 0.492], ["C", "2i", 0.1782, 0.9782, 0.4014], ["C", "2i", 0.2256, 0.202, 0.673], ["C", "2i", 0.2607, 0.4125, 0.9218], ["C", "2i", 0.297, 0.939, 0.4937], ["C", "2i", 0.339, 0.1571, 0.7577], ["C", "2i", 0.3745, 0.0233, 0.6632], ["C", "2i", 0.3756, 0.376, 0.0171], ["C", "2i", 0.4146, 0.2487, 0.9351], ["Se", "2i", 0.0976, 0.484, 0.2087], ["Se", "2i", 0.2289, 0.6345, 0.6744], ["Se", "2i", 0.4105, 0.2895, 0.4277]]}}, "values": {"formation_energy_eV_per_atom": -0.096, "energy_above_hull_meV_per_atom": 157, "cohesive_energy_eV_per_atom": 5.13, "band_gap_eV": 1.26, "gap_is_direct": false, "least_direct_gap_eV": 1.28, "density_g_per_cm3": 2.58, "volume_Å3_per_atom": 14.1, "magnetic_order": "antiferromagnetic", "kind_of_order_is_decided_in_this_method": true, "net_moment_μB_per_formula_unit": 0.0, "formation_energy_with_spin_orbit_eV_per_atom": -0.096, "band_gap_with_spin_orbit_eV": 1.26, "covalent_groups_of_non_metals_per_formula_unit": {"C12H8N2": 1}, "dimensions_of_bonding": 1, "is_polar": false, "nearest_neighbours_Å": {"H–C": 1.08, "N–C": 1.33, "C–C": 1.36, "N–Mn": 2.22, "Sn–Se": 2.48}, "neighbours": {"N1 and N2": "2 C at 1.33 to 1.36 Å (118 to 119° apart) and 1 Mn at 2.22 to 2.23 Å", "H1, H2, H3, H4, H5, H6, H7 and H8": "1 C at 1.08 to 1.09 Å", "Mn": "2 N at 2.22 and 2.23 Å (75° apart) and 3 Se (1 at 2.57, 1 at 2.60 and 1 at 2.71 Å)", "Sn": "4 Se at 2.48 to 2.58 Å [SnSe₄ tetrahedron, angles 96 to 119°]", "C1, C3, C8, C10, C11 and C12": "1 H at 1.08 to 1.09 Å and 2 C at 1.36 to 1.43 Å (C–C–C 119 to 121°)", "C2 and C7": "1 H at 1.08 Å, 1 N at 1.33 Å and 1 C at 1.40 Å (N–C–C 123°)", "C4 and C6": "1 N at 1.35 to 1.36 Å and 2 C at 1.41 to 1.43 Å", "C5 and C9": "3 C at 1.40 to 1.43 Å", "Se1": "1 Sn at 2.48 Å and 1 Mn at 2.60 Å (Sn–Se–Mn 84°)", "Se2": "1 Sn at 2.52 Å and 2 Mn at 2.57 and 2.71 Å", "Se3": "2 Sn at 2.57 and 2.58 Å (84° apart)"}, "shortest_distances_of_other_pairs_Å": {"Mn–Sn": 3.39, "Mn–Mn": 3.4, "Sn–Sn": 3.45}, "lowest_mixture_of_other_formulas": [{"formula": "C", "share_of_atoms": 0.426}, {"formula": "Mn(NH3)Se", "space_group": "P2_1/m", "share_of_atoms": 0.222, "formation_energy_eV_per_atom": -0.564, "structure_is_from": "our own calculations"}, {"formula": "NH3", "space_group": "P2_13", "share_of_atoms": 0.148, "formation_energy_eV_per_atom": -0.365, "structure_is_from": "the Materials Project"}, {"formula": "SnSe2", "space_group": "P-3m1", "share_of_atoms": 0.111, "formation_energy_eV_per_atom": -0.443, "structure_is_from": "the Materials Project"}, {"formula": "CH4", "space_group": "I-43m", "share_of_atoms": 0.093, "formation_energy_eV_per_atom": -0.258, "structure_is_from": "the Materials Project"}], "energy_above_that_mixture_meV_per_atom": 157}, "measured": ["Measured at an unlisted temperature: a = 9.721 Å, b = 10.257 Å, c = 10.346 Å, α = 118.24°, β = 112.53° and γ = 95.75° (Inorganic Chemistry, 2011; COD 4326404). The relaxed volume is 3.4% smaller. In the measured cell, the relaxed fractional coordinates put every atom but H within 0.07 Å of its measured place, and every H within 0.22 Å. A measured place of H is often rough, above all where it was found with X-rays, which hardly see H and put it too near the atom that it is bonded to."], "notes_on_the_results": {"notes": ["DFT reaches this structure both by itself and after a learned potential has taken the relaxation's first steps. No distortion of lower symmetry was looked for, except any that an order of spins or orbitals brings, so the crystal may be unstable against one.", "Through its 2 N and 3 Se, Mn shares edges with 1 Mn and 1 Sn, and a corner with 1 Sn. Through its 4 Se, Sn shares edges with 1 Mn and 1 Sn, and a corner with 1 Mn. That count leaves out C.", "The strongest bonds, judged by their lengths, form chains, and the shortest contact between those is H–Se at 2.75 Å. Between atoms other than H it is C–C at 3.37 Å.", "The formation energy is relative to N₂ molecules, H₂ molecules, antiferromagnetic δ-Mn (lower in r²SCAN+rVV10 than its usual form), grey Sn, graphite and trigonal Se.", "The band gap is indirect, from the zone-boundary point k = (0.5, −0.5, 0) to the zone-boundary point k = (0, 0.5, 0). The least direct gap lies at the zone-boundary point k = (0, 0.5, 0). Here k is in the reciprocal axes of the conventional cell."]}, "run_times": {"relaxation_and_ground_state": ["The learned potential PET-OMat, first guess at the structure, which DFT may not use (54 atoms): 40 s on 4 vCPUs (AMD EPYC).", "r²SCAN+rVV10 single point, 22 runs (spin-polarised): from 19 s to 33 s (both of those: 54 atoms, 18 k-points, light settings) on 16 vCPUs, summing to 8.9 min.", "r²SCAN+rVV10 relaxation, 6 runs (54 atoms, spin-polarised): from 29 s (18 k-points, 2 steps) to 3.9 min (48 k-points, 12 steps) on 16 vCPUs (AMD EPYC), summing to 11 min.", "r²SCAN+rVV10 single point with band energies, 3 runs (54 atoms, spin-polarised): from 38 s (8 k-points, bands at 13 k-points) to 3.0 min (4×4×4 k-mesh, bands at 68 k-points) on 16 vCPUs (AMD EPYC), summing to 6.5 min.", "r²SCAN+rVV10+SOC single point with band energies (54 atoms, 8 k-points, bands at 13 k-points): 59 s on 16 vCPUs (AMD EPYC).", "Together these used 7.5 vCPU-hours."]}}